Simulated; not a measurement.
{"formula": "CaZr2IrO8", "space_group": "Cmmm", "property": "refractive index and optical absorption", "method": {"name": "r²SCAN by independent particles, moved to HSE06's gap, without excitons, local fields, phonons or spin–orbit coupling", "program": "dft", "known_error": "We have no test on magnets, and in our tests on 54 other crystals with direct gaps over 1.2 eV, it missed the refractive index measured below the gap by 3% on average."}, "notes": ["Spin–orbit coupling, which is left out, may change the gap and this spectrum.", "The onsets share the error of HSE06's gap. In our one test on a magnet of a 4d or 5d metal HSE06's gap was about 2 eV wider than the measured one, and in 44 magnetic insulators of 3d metals it missed by 0.7 eV on average.", "The remaining notes are on the crystal's structure and ground state.", "The magnetic orders were compared without spin–orbit coupling, which is strong on Ir, and can change which is lowest.", "r²SCAN can choose the wrong magnetic order, or give one to a crystal that really has none."], "caution": "Some of these results are doubtful; see the notes after them.", "structure": {"cell": {"a": 6.794, "b": 6.878, "c": 6.548}, "sites": [["Ca", "2a", 0, 0, 0], ["Zr", "4l", 0, 0.5, 0.2457], ["Ir", "2d", 0, 0, 0.5], ["O", "4i", 0, 0.3191, 0], ["O", "4j", 0, 0.2862, 0.5], ["O", "8o", 0.1967, 0, 0.2919]], "relaxed_in": "r²SCAN", "starting_structure": "a calculated one from the Alexandria database"}, "values": {"refractive_index_at_long_wavelengths": 2.59, "electronic_permittivity": 6.73, "refractive_index_at_589_nm": 3.78, "refractive_index_at_589_nm_by_polarisation": {"along a": 4.41, "along b": 3.83, "along c": 3.04}, "birefringence_at_long_wavelengths": 0.296, "birefringence_at_589_nm": 1.372, "abbe_number": null, "onset_of_direct_absorption_at_1_per_μm_eV": 1.87, "onset_above_band_gap_eV": 0.16, "onset_of_direct_absorption_at_10_per_μm_eV": 2.0, "direct_absorption_at_589_nm_per_μm": 19, "efficiency_of_an_ideal_solar_cell_0.5_μm_thick_by_direct_absorption_percent": 24.3}, "ground_state": {"method": "r²SCAN", "program": "dft", "energy_above_hull_meV_per_atom": 94, "magnetic_order": "antiferromagnetic"}, "notes_on_the_results": {"notes": ["Every transition is moved up by 1.07 eV, which makes the least direct gap 1.73 eV, as in HSE06. The band gap in HSE06 is 1.71 eV, and without phonons nothing is absorbed between the two.", "The transition across r²SCAN's least direct gap is weak: its Kane energy 2|p|²/m is 0.01 eV, as a mean over polarisations (0.02 along a, 0.00 along b and 0.01 along c). No transition at that point up to 3.0 eV higher has a mean Kane energy of 1 eV.", "Some polarisation reaches 1 per μm at 1.85 eV, and at 1.96 eV all of them do, a spread of 0.11 eV. By axis, it is first reached at 1.85 eV along a, 1.96 eV along b and 1.96 eV along c.", "Up to 9 eV, the mean ε₂, smoothed by 0.1 eV, has peaks of 11 at 2.2 eV, 7.7 at 3.3 eV and 5.8 at 8.0 eV.", "Light of 589 nm lies above the direct gap, so the index there is the real part of a complex one, which we haven't tested and which can change fast with the wavelength. The mean index doesn't rise from 656 nm to 486, where it is 3.56 and 1.70, so it has no Abbe number.", "Sunlight (AM1.5G) offers 22.2 mA/cm² above the band gap of 1.71 eV, of which a film 500 nm thick on a mirror, with no reflection at its front, absorbs 18.8. With only the radiative loss of a perfect absorber with that gap, a film's efficiency would be 24.3%. That is as uncertain as the absorption near the edge.", "The shift exceeds the gap that it corrects, so the strength of the absorption near the edge is uncertain. Where that absorption is strong, the index is uncertain too, even at long wavelengths. In a magnet one shift for all transitions is crude, and those within an ion's own shell, which colour many such crystals, are missing. If p, d or f levels of Ir form a band edge, spin–orbit coupling mixes them, which can brighten a weak or forbidden transition, though not one that parity forbids, and can shrink the spread between polarisations.", "The remaining notes are on the crystal's structure and ground state.", "Without a U, the gap in r²SCAN of a compound with moments on an open d shell can be several times too narrow."]}, "run_times": {"this_property": ["HSE06 single point with band energies (24 atoms, 3×3×3 k-mesh, bands at 7 k-points, spin-polarised): 51 s on 16 vCPUs (AMD EPYC).", "r²SCAN single point with independent-particle optics (24 atoms, 128 k-points, 207 bands, k·p interpolation between the k-points, spin-polarised): 88 s on 16 vCPUs (AMD EPYC).", "r²SCAN single point with independent-particle optics (24 atoms, 128 k-points, 1 k-point for the optics, 71 empty bands, spin-polarised): 25 s on 16 vCPUs (AMD EPYC).", "Together these used 44 vCPU-minutes."]}}